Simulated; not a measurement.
{"formula": "RbTlPb2I6", "space_group": "R3", "property": "relaxed structure and formation energy", "method": {"name": "r²SCAN+rVV10", "program": "dft"}, "notes": ["A learned potential took the relaxation's first steps, and DFT finished it. No distortion of lower symmetry was looked for, except any that an order of spins or orbitals brings, so the crystal may be unstable against one.", "The values with spin–orbit coupling rest on a further run, with no atom moved. All the others leave it out. In our tests on four compounds of Pb, formation energies lay 0.12 eV per atom below measured enthalpies on average without the coupling, and 0.03 below with it.", "The hull is built from a list of measured and predicted phases of these elements, in the same method. Most of those were relaxed by a learned potential and then loosely by DFT, which in a few left the potential's cell as it was.", "Without spin–orbit coupling, which lowers free atoms of Tl, Pb, Bi and Po, the cohesive energy is too high.", "A label such as Pb1 counts that element's sites, in the structure's order.", "The formation energy is relative to bcc Rb, hcp Tl, fcc Pb and solid I₂.", "Our list of phases has no other structure of this formula, so none was compared.", "Without spin–orbit coupling, the gap in r²SCAN+rVV10 of a halide of Tl or Pb is typically about 10% too narrow.", "With spin–orbit coupling a gap in r²SCAN+rVV10 is usually too narrow, so it needn't be nearer the real one than the gap without."], "values": {"formation_energy_eV_per_atom": -0.892, "energy_above_hull_meV_per_atom": 52, "cohesive_energy_eV_per_atom": 2.7, "band_gap_eV": 2.3, "gap_is_direct": true, "least_direct_gap_eV": 2.3, "density_g_per_cm3": 5.28, "volume_Å3_per_atom": 46.12, "magnetic_order": "none", "formation_energy_with_spin_orbit_eV_per_atom": -0.82, "band_gap_with_spin_orbit_eV": 1.16, "least_direct_gap_with_spin_orbit_eV": 1.16, "dimensions_of_bonding": 3, "is_polar": true, "nearest_neighbours_Å": {"Pb–I": 3.18, "Tl–I": 3.52, "Rb–I": 3.59}, "neighbours": {"Rb": "6 I (3 at 3.59 and 3 at 3.79 Å)", "Tl": "6 I (3 at 3.52 and 3 at 3.54 Å)", "Pb1": "6 I (3 at 3.18 and 3 at 3.22 Å) [PbI₆ octahedron, angles 86 to 97°]", "Pb2": "6 I (3 at 3.19 and 3 at 3.21 Å) [PbI₆ octahedron, angles 85 to 95°]", "I1": "2 Pb at 3.18 and 3.21 Å, 1 Tl at 3.52 Å and 1 Rb at 3.79 Å", "I2": "2 Pb at 3.19 and 3.22 Å, 1 Tl at 3.54 Å and 1 Rb at 3.59 Å"}, "lowest_mixture_of_other_formulas": [{"formula": "RbPbI3", "space_group": "Pnma", "share_of_atoms": 0.5, "formation_energy_eV_per_atom": -1.152, "structure_is_from": "the Materials Project"}, {"formula": "TlPbI3", "space_group": "Cmcm", "share_of_atoms": 0.5, "formation_energy_eV_per_atom": -0.735, "structure_is_from": "the Materials Project"}], "energy_above_that_mixture_meV_per_atom": 52}, "structure": {"cell": {"a": 8.639, "c": 21.403}, "sites": [["Rb", "3a", 0, 0, 0], ["Tl", "3a", 0, 0, 0.4876], ["Pb", "3a", 0, 0, 0.2796], ["Pb", "3a", 0, 0, 0.7838], ["I", "9b", 0.0102, 0.3923, 0.538], ["I", "9b", 0.0128, 0.6024, 0.0389]], "relaxed_in": "r²SCAN+rVV10", "before_relaxation": {"source": "a calculated one from the Alexandria database", "space_group": "R3", "cell": {"a": 8.705, "c": 22.253}, "sites": [["Rb", "3a", 0, 0, 0], ["Tl", "3a", 0, 0, 0.4876], ["Pb", "3a", 0, 0, 0.2838], ["Pb", "3a", 0, 0, 0.7884], ["I", "9b", 0.0088, 0.3936, 0.5418], ["I", "9b", 0.012, 0.599, 0.043]]}}, "notes_on_the_results": {"notes": ["Through its 6 I, Tl shares a face with 1 Pb, edges with 3 Pb, and corners with 3 Pb. Through its 6 I, Pb1 shares a face with 1 Tl, and corners with 3 Tl and 6 Pb (Pb–I–Pb 144 to 149°). Through its 6 I, Pb2 shares edges with 3 Tl, and corners with 6 Pb (Pb–I–Pb 144 to 149°). That count leaves out Rb.", "No moments survive from a start with parallel spins.", "The band gap is direct, at a point near k = (0, 0, 0.04). Here k is in the reciprocal axes of the conventional cell."], "on_the_method": {"known_error": "On compounds with a large volume per atom in our tests, it missed measured formation enthalpies by 0.06 eV per atom and volumes by 1.7% on average. Its competing phases and elements may have used any of our builds. Put on one zero, their energies agreed within 0.13 meV per atom in nine of ten, but about one magnetic run in fifty ended in another state."}}, "run_times": {"relaxation_and_ground_state": ["The learned potential PET-MAD, first guess at the structure, which DFT may not use (10 atoms): 13 s on 4 vCPUs (AMD EPYC).", "r²SCAN+rVV10 single point, 2 runs (10 atoms): 13 s (16 k-points) and 27 s (3×3×3 k-mesh, spin-polarised) on 4 vCPUs (Intel Xeon).", "r²SCAN+rVV10 relaxation, 2 runs (10 atoms): 17 s (3×3×3 k-mesh, 6 steps) and 18 s (98 k-points, 2 steps) on 16 vCPUs (Intel Xeon).", "r²SCAN+rVV10 single point with band energies (10 atoms, 3×3×3 k-mesh, bands at 43 k-points): 11 s on 16 vCPUs (Intel Xeon).", "r²SCAN+rVV10 single point with band energies, 4 runs (10 atoms, 3×3×3 k-mesh): from 18 s to 21 s (both of those: bands at 7 k-points) on 4 vCPUs (Intel Xeon), summing to 77 s.", "r²SCAN+rVV10+SOC single point with band energies, 2 runs (10 atoms, 16 k-points): 18 s (with a search for the band edges over many further k-points) and 34 s (bands at 11 k-points) on 16 vCPUs (Intel Xeon).", "Together these used 35 vCPU-minutes."]}}